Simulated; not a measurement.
{"formula": "Zr2Co4Ga3", "space_group": "Cmce", "property": "magnetic ground state among collinear orders", "method": {"name": "r²SCAN", "program": "dft", "known_error": "On metals of V to Ni other than oxides and halides in our tests, it told rightly whether a magnet has a net moment or is an antiferromagnet in 82 of 96, made strong magnets' net moments 14% too large on average, and gave moments to 13 of 22 that have no magnetic order. Its competing phases and elements may have used any of our builds. Put on one zero, their energies agreed within 0.13 meV per atom in nine of ten, but about one magnetic run in fifty ended in another state."}, "notes": ["The moments are spins alone, and a site's is that within a sphere whose radius is about 0.4 of its atom's shortest bond.", "A label such as Co1 counts that element's sites, in the structure's order.", "r²SCAN puts the magnetic metals Cr, Fe and Co too low in energy beside many of their compounds, so one that has been made can seem unstable, most of all where that element is among its competing phases.", "Plain r²SCAN's moments in the antiferromagnetic metals that we tested were about right where the measured ones are large, but 1 to 2 μB too high where those are about 2 μB or less. Plain r²SCAN also gives moments, small or large, to many metals that have no magnetic order."], "caution": "Some of these results are doubtful; see the notes after them.", "structure": {"cell": {"a": 5.016, "b": 14.369, "c": 7.115}, "sites": [["Zr", "8f", 0, 0.1045, 0.4147], ["Co", "8e", 0.25, 0.4298, 0.25], ["Co", "8f", 0, 0.1751, 0.0101], ["Ga", "4a", 0, 0, 0], ["Ga", "8e", 0.25, 0.2631, 0.25]], "relaxed_in": "r²SCAN", "starting_structure": "a calculated one from the Alexandria database"}, "values": {"magnetic_order": "antiferromagnetic", "kind_of_order_is_decided_in_this_method": true, "net_moment_μB_per_formula_unit": 0.0, "site_moments_μB": {"Zr": [0.12, -0.12], "Co1": [1.4, -1.4], "Co2": [0.73, -0.73]}, "list_of_orders": [{"order": "the ground state's order (spins opposed in none of the Co1–Co1 pairs at 2.49 Å, all of the Co2–Co2 pairs at 3.30 Å, all of the Co1–Co1 pairs at 4.09 Å and none of the Co1–Co2 pairs at 6.11 Å)", "energy_meV_per_magnetic_atom": -26}, {"order": "spins opposed in none of the Co1–Co1 pairs at 2.49 Å, none of the Co2–Co2 pairs at 3.30 Å, all of the Co1–Co1 pairs at 4.09 Å and all of the Co1–Co2 pairs at 6.11 Å (0.3 to 1.4 μB on Co)", "energy_meV_per_magnetic_atom": -17.4}, {"order": "spins opposed in none of the Co1–Co1 pairs at 2.49 Å, half of the Co2–Co2 pairs at 3.30 Å, half of the Co1–Co1 pairs at 4.09 Å and all of the Co1–Co2 pairs at 6.11 Å", "energy_meV_per_magnetic_atom": -14.1}, {"order": "parallel spins (1.3 μB on only half of the Co)", "energy_meV_per_magnetic_atom": 0}, {"order": "spins opposed in all of the Co1–Co1 pairs at 2.49 Å and all at 4.09 Å (1.1 μB on only half of the Co)", "energy_meV_per_magnetic_atom": 51}]}, "ground_state": {"method": "r²SCAN", "program": "dft", "energy_above_hull_meV_per_atom": 109}, "notes_on_the_results": {"notes": ["By their coarse meshes of k-points, the list's energies can be several meV off.", "Spins are parallel out to 2.70 Å, and opposed in all of the Co2–Co2 pairs at 3.31 Å and in all of the Co1–Co1 pairs at 4.09 Å. The spins form (010) layers 1.5 to 2.2 Å apart, two up and two down.", "This is the lowest state found from 17 collinear starts. The list's distances and energies, per Co, are from rougher runs with fewer k-points, on the structure relaxed from parallel spins. With the two compared states relaxed and with the full k-points, this state lies 28 meV per Co below parallel spins. The list leaves out further states, from −12.9 up."]}}